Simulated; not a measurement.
{"formula": "CuInTiTe3", "space_group": "Cmcm", "property": "relaxed structure and formation energy", "method": {"name": "r²SCAN+rVV10", "program": "dft", "known_error": "On compounds with a large volume per atom in our tests, it missed measured formation enthalpies by 0.06 eV per atom and volumes by 1.7% on average. Its competing phases and elements may have used any of our builds. Put on one zero, their energies agreed within 0.13 meV per atom in nine of ten, but about one magnetic run in fifty ended in another state."}, "notes": ["A learned potential took the relaxation's first steps, and DFT finished it. No distortion of lower symmetry was looked for, except any that an order of spins or orbitals brings, so the crystal may be unstable against one.", "The values with spin–orbit coupling rest on a further run, with no atom moved and the spins started along c. All the others leave it out.", "The hull is built from a list of measured and predicted phases of these elements, in the same method. Most of those were relaxed by a learned potential and then loosely by DFT, which in a few left the potential's cell as it was.", "In our tests the cohesive energies of 22 transition metals missed by 0.4 eV per atom on average, and a compound carries its elements' errors in proportion.", "The states at the Fermi level are averaged over about 0.1 eV.", "A label such as Te1 counts that element's sites, in the structure's order.", "Our list of phases has no other structure of this formula, so none was compared."], "caution": "Some of these results are doubtful; see the notes after them.", "values": {"formation_energy_eV_per_atom": -0.478, "energy_above_hull_meV_per_atom": 83, "cohesive_energy_eV_per_atom": 3.68, "band_gap_eV": 0.0, "states_at_fermi_level_per_eV_per_atom": 0.16, "unenhanced_sommerfeld_coefficient_mJ_per_K2_per_mol_of_atoms": 0.37, "density_g_per_cm3": 6.67, "volume_Å3_per_atom": 25.27, "magnetic_order": "antiferromagnetic", "kind_of_order_is_decided_in_this_method": false, "net_moment_μB_per_formula_unit": 0.0, "formation_energy_with_spin_orbit_eV_per_atom": -0.471, "band_gap_with_spin_orbit_eV": 0.0, "states_at_fermi_level_with_spin_orbit_per_eV_per_atom": 0.17, "dimensions_of_bonding": 3, "is_polar": false, "nearest_neighbours_Å": {"Cu–Te": 2.55, "Ti–Te": 2.82, "In–Te": 3.29}, "neighbours": {"Cu": "4 Te at 2.55 Å, 4 Ti at 3.31 Å and 2 In at 3.64 Å [CuTe₄ tetrahedron, angles 101 to 111°]", "In": "8 Te (4 at 3.29, 2 at 3.32 and 2 at 3.64 Å) and 2 Cu at 3.64 Å", "Ti": "6 Te (4 at 2.82 and 2 at 2.84 Å) and 4 Cu at 3.31 Å [TiTe₆ octahedron, angles 84 to 96°]", "Te1": "2 Cu at 2.55 Å (101° apart), 2 Ti at 2.84 Å and 2 In at 3.32 Å", "Te2": "1 Cu at 2.55 Å, 2 Ti at 2.82 Å and 3 In (2 at 3.29 and 1 at 3.64 Å)"}, "shortest_distances_of_other_pairs_Å": {"Cu–Cu": 3.95, "In–In": 3.95, "Ti–Ti": 3.95}, "lowest_mixture_of_other_formulas": [{"formula": "TiTe2", "space_group": "P-3m1", "share_of_atoms": 0.5, "formation_energy_eV_per_atom": -0.83, "structure_is_from": "the Materials Project"}, {"formula": "InTe", "space_group": "R3m", "share_of_atoms": 0.333, "formation_energy_eV_per_atom": -0.439, "structure_is_by_analogy": true}, {"formula": "Cu", "share_of_atoms": 0.167}], "energy_above_that_mixture_meV_per_atom": 83}, "structure": {"cell": {"a": 3.95, "b": 14.691, "c": 10.45}, "sites": [["Cu", "4c", 0, 0.4661, 0.25], ["In", "4c", 0, 0.7582, 0.25], ["Ti", "4a", 0, 0, 0], ["Te", "4c", 0, 0.0763, 0.25], ["Te", "8f", 0, 0.3673, 0.0498]], "relaxed_in": "r²SCAN+rVV10", "before_relaxation": {"source": "a calculated one from the Open Quantum Materials Database", "space_group": "Cmcm", "cell": {"a": 3.938, "b": 14.93, "c": 10.485}, "sites": [["Cu", "4c", 0, 0.4641, 0.25], ["In", "4c", 0, 0.7595, 0.25], ["Ti", "4a", 0, 0, 0], ["Te", "4c", 0, 0.0758, 0.25], ["Te", "8f", 0, 0.3679, 0.0464]]}}, "notes_on_the_results": {"notes": ["Through its 4 Te, Cu shares edges with 3 In and 4 Ti, and corners with 2 Cu (Cu–Te–Cu 101°) and 4 In. Through its 8 Te, In shares faces with 2 In, edges with 3 Cu, 4 In and 6 Ti, and corners with 4 Cu and 4 Ti. Through its 6 Te, Ti shares edges with 4 Cu, 6 In and 2 Ti, and corners with 4 In and 2 Ti (Ti–Te–Ti 134°).", "The formation energy is relative to fcc Cu, fcc In, ω-Ti (lower in r²SCAN+rVV10 than its usual form) and trigonal Te.", "The magnetic order is undecided, since the lowest states are too close to rank with confidence. Only some starts reach its moments, and DFT often gives such a metal moments that the real one lacks, so this one's may not be real.", "It has no gap, as the valence and conduction bands overlap, by at least 0.42 eV.", "With spin–orbit coupling it has no gap, as the valence and conduction bands overlap by at least 0.48 eV. Without it there is none, as they overlap by at least 0.42 eV. The two overlaps come from different k-points, so a change in them needn't all be the coupling's."]}, "run_times": {"relaxation_and_ground_state": ["The learned potential PET-MAD, first guess at the structure, which DFT may not use (12 atoms): 10 s on 4 vCPUs (AMD EPYC).", "r²SCAN+rVV10 single point, 2 runs (12 atoms): 18 s (120 k-points, light settings) and 23 s (48 k-points, spin-polarised) on 4 vCPUs (AMD EPYC).", "r²SCAN+rVV10 single point, 14 runs (spin-polarised, light settings): from 9 s (12 atoms, 120 k-points) to 83 s (24 atoms, 90 k-points) on 16 vCPUs (AMD EPYC), summing to 5.6 min.", "r²SCAN+rVV10 relaxation, 4 runs (12 atoms): from 16 s (320 k-points, 3 steps) to 41 s (320 k-points, spin-polarised, 3 steps) on 16 vCPUs (AMD EPYC), summing to 1.8 min.", "r²SCAN+rVV10 single point with band energies, 3 runs (12 atoms, 320 k-points, spin-polarised): from 30 s (bands at 9 k-points) to 41 s (bands at 236 k-points) on 16 vCPUs (AMD EPYC), summing to 1.7 min.", "r²SCAN+rVV10 single point with density of states (12 atoms, 81 k-points, 648-point k-mesh for the density of states, spin-polarised): 43 s on 16 vCPUs (AMD EPYC).", "r²SCAN+rVV10+SOC single point with density of states (12 atoms, 81 k-points, 648-point k-mesh for the density of states): 67 s on 16 vCPUs (AMD EPYC).", "r²SCAN+rVV10+SOC single point with band energies (12 atoms, 81 k-points, bands at 14 k-points): 31 s on 16 vCPUs (AMD EPYC).", "Together these used 3.1 vCPU-hours."]}}